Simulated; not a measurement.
{"material": "amorphous Ge₀.₆Al₀.₄O₁.₈ on 4H-SiC", "family": "amorphous insulators on GaN and silicon carbide", "design": {"channel": "4H-SiC", "host": "Ge", "guest": "Al", "share": 0.4, "nitrogen": 0}, "what": "one periodic stack of amorphous Ge₀.₆Al₀.₄O₁.₈ and 4H-SiC(0001), with two interfaces", "formula": "Al16C120Ge24H24O84Si120", "method": "Quenched from the melt with the learned potential PET-MAD, and partly relaxed in r²SCAN with the channel's inner planes held. The barriers use this stack's line-up, HSE06 edges for the channel, and dielectric-dependent PBE0 edges for the vibrating glass. The channel is two mirrored halves, whose backs are capped with hydrogen and face each other across a gap.", "check_against_measurements": {"summary": "Barriers for holes were compared with 18 photoemission values from three groups, mostly of simple oxides on GaN. A change of insulator within one group's values was 0.63 eV off, against 1.03 eV for predicting no change, but among the metal oxides alone it was hardly better than predicting no change. Barriers for electrons failed the same check (1.6 eV off, no better than no change), and oxynitrides, the interface's own dipole and the other properties are unchecked.", "properties": {"barrier for holes": {"bar": "missed, with an error in a change of 0.63 eV, where 0.5 was allowed and predicting no change gives 1.03", "least_change_taken_as_resolved": "0.65 eV"}}, "failed": {"barrier for electrons": "an error in a change of 1.63 eV, against a bar of 0.50 and 1.60 for predicting no change"}}, "known_limit": "Against 12 measured cases on GaN and SiC, ten of this method's conduction edges were within about 0.8 eV, as often high as low. MgO's was about 3 eV too low, and that of an oxide of Al and Ti 1.5 eV too high. So a change in the barrier for electrons between insulators was no better than predicting none.", "caveats": ["By our own rule, a cell is partly crystallised if its cations' strongest Bragg peak is over half a perfect crystal's. Glassy ones have 0.15 to 0.4 of it, and some lie between.", "The hybrid's gaps of these glasses can miss those of real films by about 2 eV either way. Silica's is 9.9 eV against a measured 8.9 (Afanas'ev and Stesmans, 2000), and MgO's barriers on GaN are 2.3 eV for holes and 0.1 for electrons, against a measured 1.2 and 2.8 (Supardan and colleagues, 2019)."], "quench_ps": 13.8, "partly_crystallised": false, "strongest_bragg_peak_of_the_cations": 0.228, "barriers_ev": {"electrons": 1.281, "holes": 2.245}, "r2scan_gap_at_one_k_point_ev": 0.011, "largest_force_left_ev_angstrom": 0.109, "structure_from_learned_potential": {"lattice_angstrom": [[9.228, 5.328, 0.0], [-9.228, 5.328, 0.0], [0.0, 0.0, 46.471]], "sites_fractional": [["Si", 0.9995, 0.5021, 0.5909], ["Si", 0.1627, 0.8352, 0.5924], ["Si", 0.9934, 0.9969, 0.5879], ["Si", 0.1667, 0.338, 0.5878], ["Si", 0.339, 0.6726, 0.5909], ["Si", 0.3304, 0.1716, 0.5905], ["Si", 0.5, 0.4997, 0.5895], ["Si", 0.665, 0.8403, 0.5891], ["Si", 0.4995, 0.0073, 0.5916], ["Si", 0.665, 0.3364, 0.5901], ["Si", 0.8274, 0.6658, 0.5911], ["Si", 0.8369, 0.1703, 0.5887], ["C", 0.168, 0.67, 0.578], ["C", 0.3294, 0.0027, 0.5777], ["C", 0.163, 0.1671, 0.5758], ["C", 0.3357, 0.504, 0.5759], ["C", 0.4992, 0.8398, 0.576], ["C", 0.4981, 0.3334, 0.5755], ["C", 0.6646, 0.6698, 0.5765], ["C", 0.8315, 0.0024, 0.5746], ["C", 0.6685, 0.171, 0.5769], ["C", 0.8332, 0.5028, 0.5766], ["C", 0.9962, 0.8308, 0.5767], ["C", 0.0008, 0.3383, 0.5754], ["Si", 0.1671, 0.6676, 0.5366], ["Si", 0.3324, 0.0002, 0.5366], ["Si", 0.1663, 0.1665, 0.5355], ["Si", 0.3342, 0.5012, 0.5356], ["Si", 0.4996, 0.8346, 0.5358], ["Si", 0.4996, 0.3329, 0.5355], ["Si", 0.6663, 0.6671, 0.5359], ["Si", 0.8326, 0.0002, 0.5349], ["Si", 0.6667, 0.1673, 0.5361], ["Si", 0.8334, 0.5006, 0.5361], ["Si", 0.9993, 0.8321, 0.536], ["Si", 0.9999, 0.3345, 0.5353], ["C", 0.1667, 0.5, 0.5221], ["C", 0.3333, 0.8333, 0.5221], ["C", 0.1667, 1.0, 0.5221], ["C", 0.3333, 0.3333, 0.5221], ["C", 0.5, 0.6667, 0.5221], ["C", 0.5, 0.1667, 0.5221], ["C", 0.6667, 0.5, 0.5221], ["C", 0.8333, 0.8333, 0.5221], ["C", 0.6667, 1.0, 0.5221], ["C", 0.8333, 0.3333, 0.5221], ["C", 0.0, 0.6667, 0.5221], ["C", 0.0, 0.1667, 0.5221], ["Si", 0.1667, 0.5, 0.4813], ["Si", 0.3333, 0.8333, 0.4813], ["Si", 0.1667, 1.0, 0.4813], ["Si", 0.3333, 0.3333, 0.4813], ["Si", 0.5, 0.6667, 0.4813], ["Si", 0.5, 0.1667, 0.4813], ["Si", 0.6667, 0.5, 0.4813], ["Si", 0.8333, 0.8333, 0.4813], ["Si", 0.6667, 1.0, 0.4813], ["Si", 0.8333, 0.3333, 0.4813], ["Si", 0.0, 0.6667, 0.4813], ["Si", 0.0, 0.1667, 0.4813], ["C", 0.1667, 0.6667, 0.4678], ["C", 0.3333, 0.0, 0.4678], ["C", 0.1667, 0.1667, 0.4678], ["C", 0.3333, 0.5, 0.4678], ["C", 0.5, 0.8333, 0.4678], ["C", 0.5, 0.3333, 0.4678], ["C", 0.6667, 0.6667, 0.4678], ["C", 0.8333, 0.0, 0.4678], ["C", 0.6667, 0.1667, 0.4678], ["C", 0.8333, 0.5, 0.4678], ["C", 0.0, 0.8333, 0.4678], ["C", 0.0, 0.3333, 0.4678], ["Si", 0.1667, 0.6667, 0.4271], ["Si", 0.3333, 0.0, 0.4271], ["Si", 0.1667, 0.1667, 0.4271], ["Si", 0.3333, 0.5, 0.4271], ["Si", 0.5, 0.8333, 0.4271], ["Si", 0.5, 0.3333, 0.4271], ["Si", 0.6667, 0.6667, 0.4271], ["Si", 0.8333, 0.0, 0.4271], ["Si", 0.6667, 0.1667, 0.4271], ["Si", 0.8333, 0.5, 0.4271], ["Si", 0.0, 0.8333, 0.4271], ["Si", 0.0, 0.3333, 0.4271], ["C", 1.0, 0.5, 0.4137], ["C", 0.1667, 0.8333, 0.4137], ["C", 0.0, 0.0, 0.4137], ["C", 0.1667, 0.3333, 0.4137], ["C", 0.3333, 0.6667, 0.4137], ["C", 0.3333, 0.1667, 0.4137], ["C", 0.5, 0.5, 0.4137], ["C", 0.6667, 0.8333, 0.4137], ["C", 0.5, 1.0, 0.4137], ["C", 0.6667, 0.3333, 0.4137], ["C", 0.8333, 0.6667, 0.4137], ["C", 0.8333, 0.1667, 0.4137], ["Si", 1.0, 0.5, 0.373], ["Si", 0.1667, 0.8333, 0.373], ["Si", 0.0, 0.0, 0.373], ["Si", 0.1667, 0.3333, 0.373], ["Si", 0.3333, 0.6667, 0.373], ["Si", 0.3333, 0.1667, 0.373], ["Si", 0.5, 0.5, 0.373], ["Si", 0.6667, 0.8333, 0.373], ["Si", 0.5, 1.0, 0.373], ["Si", 0.6667, 0.3333, 0.373], ["Si", 0.8333, 0.6667, 0.373], ["Si", 0.8333, 0.1667, 0.373], ["C", 0.1667, 0.6667, 0.3594], ["C", 0.3333, 0.0, 0.3594], ["C", 0.1667, 0.1667, 0.3594], ["C", 0.3333, 0.5, 0.3594], ["C", 0.5, 0.8333, 0.3594], ["C", 0.5, 0.3333, 0.3594], ["C", 0.6667, 0.6667, 0.3594], ["C", 0.8333, 0.0, 0.3594], ["C", 0.6667, 0.1667, 0.3594], ["C", 0.8333, 0.5, 0.3594], ["C", 0.0, 0.8333, 0.3594], ["C", 0.0, 0.3333, 0.3594], ["H", 0.1667, 0.6667, 0.3364], ["H", 0.3333, 0.0, 0.3364], ["H", 0.1667, 0.1667, 0.3364], ["H", 0.3333, 0.5, 0.3364], ["H", 0.5, 0.8333, 0.3364], ["H", 0.5, 0.3333, 0.3364], ["H", 0.6667, 0.6667, 0.3364], ["H", 0.8333, 0.0, 0.3364], ["H", 0.6667, 0.1667, 0.3364], ["H", 0.8333, 0.5, 0.3364], ["H", 0.0, 0.8333, 0.3364], ["H", 0.0, 0.3333, 0.3364], ["Si", 0.0013, 0.5038, 0.9996], ["Si", 0.1678, 0.8334, 0.9999], ["Si", 0.0029, 0.0044, 0.9999], ["Si", 0.1685, 0.334, 0.9991], ["Si", 0.3314, 0.6682, 0.0007], ["Si", 0.3397, 0.1668, 0.9981], ["Si", 0.4977, 0.5073, 0.9991], ["Si", 0.6713, 0.8417, 0.0001], ["Si", 0.4971, 0.9956, 0.0023], ["Si", 0.6638, 0.3367, 0.9984], ["Si", 0.8377, 0.6734, 0.9987], ["Si", 0.8398, 0.1776, 0.9992], ["C", 0.1655, 0.6679, 0.0143], ["C", 0.3321, 0.9988, 0.0144], ["C", 0.1718, 0.1686, 0.0128], ["C", 0.3319, 0.5025, 0.0139], ["C", 0.5014, 0.8322, 0.0146], ["C", 0.501, 0.3394, 0.0127], ["C", 0.6705, 0.6723, 0.0126], ["C", 0.8364, 0.0081, 0.0137], ["C", 0.666, 0.1699, 0.0126], ["C", 0.8321, 0.5027, 0.0124], ["C", 0.0022, 0.8355, 0.0136], ["C", 0.0042, 0.3397, 0.0139], ["Si", 0.1662, 0.6665, 0.0543], ["Si", 0.3323, 0.9997, 0.0543], ["Si", 0.168, 0.167, 0.0534], ["Si", 0.3327, 0.5, 0.054], ["Si", 0.5004, 0.8327, 0.0545], ["Si", 0.5001, 0.3344, 0.0534], ["Si", 0.6677, 0.6676, 0.0535], ["Si", 0.834, 0.0018, 0.0539], ["Si", 0.6668, 0.1677, 0.0537], ["Si", 0.8326, 0.5004, 0.0535], ["Si", 0.0005, 0.8336, 0.0539], ["Si", 0.0011, 0.3346, 0.0539], ["C", 0.1667, 0.5, 0.0676], ["C", 0.3333, 0.8333, 0.0676], ["C", 0.1667, 1.0, 0.0676], ["C", 0.3333, 0.3333, 0.0676], ["C", 0.5, 0.6667, 0.0676], ["C", 0.5, 0.1667, 0.0676], ["C", 0.6667, 0.5, 0.0676], ["C", 0.8333, 0.8333, 0.0676], ["C", 0.6667, 1.0, 0.0676], ["C", 0.8333, 0.3333, 0.0676], ["C", 0.0, 0.6667, 0.0676], ["C", 0.0, 0.1667, 0.0676], ["Si", 0.1667, 0.5, 0.1084], ["Si", 0.3333, 0.8333, 0.1084], ["Si", 0.1667, 1.0, 0.1084], ["Si", 0.3333, 0.3333, 0.1084], ["Si", 0.5, 0.6667, 0.1084], ["Si", 0.5, 0.1667, 0.1084], ["Si", 0.6667, 0.5, 0.1084], ["Si", 0.8333, 0.8333, 0.1084], ["Si", 0.6667, 1.0, 0.1084], ["Si", 0.8333, 0.3333, 0.1084], ["Si", 0.0, 0.6667, 0.1084], ["Si", 0.0, 0.1667, 0.1084], ["C", 0.1667, 0.6667, 0.1219], ["C", 0.3333, 0.0, 0.1219], ["C", 0.1667, 0.1667, 0.1219], ["C", 0.3333, 0.5, 0.1219], ["C", 0.5, 0.8333, 0.1219], ["C", 0.5, 0.3333, 0.1219], ["C", 0.6667, 0.6667, 0.1219], ["C", 0.8333, 0.0, 0.1219], ["C", 0.6667, 0.1667, 0.1219], ["C", 0.8333, 0.5, 0.1219], ["C", 0.0, 0.8333, 0.1219], ["C", 0.0, 0.3333, 0.1219], ["Si", 0.1667, 0.6667, 0.1626], ["Si", 0.3333, 0.0, 0.1626], ["Si", 0.1667, 0.1667, 0.1626], ["Si", 0.3333, 0.5, 0.1626], ["Si", 0.5, 0.8333, 0.1626], ["Si", 0.5, 0.3333, 0.1626], ["Si", 0.6667, 0.6667, 0.1626], ["Si", 0.8333, 0.0, 0.1626], ["Si", 0.6667, 0.1667, 0.1626], ["Si", 0.8333, 0.5, 0.1626], ["Si", 0.0, 0.8333, 0.1626], ["Si", 0.0, 0.3333, 0.1626], ["C", 1.0, 0.5, 0.176], ["C", 0.1667, 0.8333, 0.176], ["C", 0.0, 0.0, 0.176], ["C", 0.1667, 0.3333, 0.176], ["C", 0.3333, 0.6667, 0.176], ["C", 0.3333, 0.1667, 0.176], ["C", 0.5, 0.5, 0.176], ["C", 0.6667, 0.8333, 0.176], ["C", 0.5, 1.0, 0.176], ["C", 0.6667, 0.3333, 0.176], ["C", 0.8333, 0.6667, 0.176], ["C", 0.8333, 0.1667, 0.176], ["Si", 1.0, 0.5, 0.2167], ["Si", 0.1667, 0.8333, 0.2167], ["Si", 0.0, 0.0, 0.2167], ["Si", 0.1667, 0.3333, 0.2167], ["Si", 0.3333, 0.6667, 0.2167], ["Si", 0.3333, 0.1667, 0.2167], ["Si", 0.5, 0.5, 0.2167], ["Si", 0.6667, 0.8333, 0.2167], ["Si", 0.5, 1.0, 0.2167], ["Si", 0.6667, 0.3333, 0.2167], ["Si", 0.8333, 0.6667, 0.2167], ["Si", 0.8333, 0.1667, 0.2167], ["C", 0.1667, 0.6667, 0.2303], ["C", 0.3333, 0.0, 0.2303], ["C", 0.1667, 0.1667, 0.2303], ["C", 0.3333, 0.5, 0.2303], ["C", 0.5, 0.8333, 0.2303], ["C", 0.5, 0.3333, 0.2303], ["C", 0.6667, 0.6667, 0.2303], ["C", 0.8333, 0.0, 0.2303], ["C", 0.6667, 0.1667, 0.2303], ["C", 0.8333, 0.5, 0.2303], ["C", 0.0, 0.8333, 0.2303], ["C", 0.0, 0.3333, 0.2303], ["H", 0.1667, 0.6667, 0.2533], ["H", 0.3333, 0.0, 0.2533], ["H", 0.1667, 0.1667, 0.2533], ["H", 0.3333, 0.5, 0.2533], ["H", 0.5, 0.8333, 0.2533], ["H", 0.5, 0.3333, 0.2533], ["H", 0.6667, 0.6667, 0.2533], ["H", 0.8333, 0.0, 0.2533], ["H", 0.6667, 0.1667, 0.2533], ["H", 0.8333, 0.5, 0.2533], ["H", 0.0, 0.8333, 0.2533], ["H", 0.0, 0.3333, 0.2533], ["O", 0.8594, 0.174, 0.6235], ["O", 0.2595, 0.6374, 0.759], ["O", 0.5163, 0.6547, 0.7739], ["Ge", 0.1525, 0.8456, 0.6653], ["O", 0.7977, 0.9188, 0.9167], ["O", 0.0006, 0.8309, 0.919], ["Ge", 0.5177, 0.7777, 0.6487], ["Al", 0.5009, 0.1255, 0.9441], ["O", 0.7723, 0.3237, 0.7736], ["Ge", 0.6654, 0.4952, 0.6446], ["Ge", 0.9159, 0.0749, 0.6443], ["O", 0.8569, 0.6912, 0.9627], ["Al", 0.424, 0.0786, 0.8871], ["Al", 0.6681, 0.3582, 0.6955], ["O", 0.3245, 0.6744, 0.9659], ["O", 0.2101, 0.3641, 0.7594], ["O", 0.3683, 0.9732, 0.9226], ["Al", 0.4703, 0.591, 0.9318], ["Ge", 0.9781, 0.4967, 0.6628], ["Ge", 0.7702, 0.1579, 0.7642], ["O", 0.3223, 0.1873, 0.6257], ["O", 0.4971, 0.2095, 0.8543], ["O", 0.4961, 0.9719, 0.8759], ["Al", 0.8777, 0.859, 0.9423], ["O", 0.2483, 0.0294, 0.8776], ["Ge", 0.6853, 0.6807, 0.7576], ["O", 0.1649, 0.8115, 0.9646], ["O", 0.2884, 0.9036, 0.7721], ["O", 0.6688, 0.8622, 0.6239], ["O", 0.0268, 0.3678, 0.9161], ["O", 0.1433, 0.6671, 0.8127], ["Ge", 0.6519, 0.4239, 0.925], ["O", 0.5022, 0.4527, 0.8212], ["Al", 0.8805, 0.4749, 0.7498], ["O", 0.6081, 0.5543, 0.9167], ["O", 0.8057, 0.6506, 0.6263], ["O", 0.5282, 0.2461, 0.913], ["O", 0.1097, 0.6683, 0.6762], ["O", 0.6941, 0.1121, 0.8326], ["O", 0.9978, 0.4245, 0.7318], ["O", 0.8673, 0.9131, 0.8103], ["O", 0.5004, 0.0232, 0.6254], ["O", 0.4892, 0.1528, 0.7429], ["O", 0.6576, 0.3259, 0.962], ["O", 0.5635, 0.6696, 0.6674], ["Ge", 0.1674, 0.7202, 0.7769], ["Ge", 0.1757, 0.4766, 0.7373], ["Al", 0.01, 0.6777, 0.9399], ["O", 0.0359, 0.8945, 0.6853], ["O", 0.4878, 0.7795, 0.9243], ["O", 0.3622, 0.6803, 0.6255], ["Ge", 0.2704, 0.6344, 0.8311], ["O", 0.9778, 0.9623, 0.866], ["Al", 0.4012, 0.4812, 0.7911], ["O", 0.168, 0.3287, 0.965], ["O", 0.8387, 0.4794, 0.9216], ["O", 0.7791, 0.6756, 0.8445], ["O", 0.8305, 0.8499, 0.7543], ["O", 0.4893, 0.5238, 0.9652], ["O", 0.4349, 0.801, 0.8256], ["O", 0.7627, 0.424, 0.831], ["Al", 0.4751, 0.5345, 0.6924], ["Ge", 0.6627, 0.9438, 0.931], ["O", 0.1718, 0.3453, 0.6227], ["O", 0.756, 0.1598, 0.7258], ["Ge", 0.3281, 0.8094, 0.9407], ["O", 0.5217, 0.2271, 0.8007], ["O", 0.2612, 0.1642, 0.7175], ["O", 0.4833, 0.9748, 0.9676], ["O", 0.5027, 0.4838, 0.6247], ["Al", 0.1508, 0.3045, 0.9283], ["O", 0.9931, 0.9944, 0.9658], ["Ge", 0.6387, 0.2377, 0.8292], ["O", 0.318, 0.3877, 0.6769], ["Ge", 0.3728, 0.2286, 0.8271], ["O", 0.9994, 0.496, 0.6256], ["O", 0.7089, 0.5532, 0.7804], ["O", 0.5856, 0.6393, 0.7248], ["Ge", 0.5705, 0.9337, 0.8474], ["O", 0.9893, 0.511, 0.9643], ["O", 0.9675, 0.9756, 0.6225], ["Al", 0.4494, 0.7, 0.7399], ["O", 0.9985, 0.65, 0.7614], ["O", 0.9147, 0.147, 0.7754], ["O", 0.4768, 0.8676, 0.7316], ["O", 0.616, 0.1949, 0.6805], ["O", 0.1282, 0.0727, 0.773], ["Ge", 0.0919, 0.9926, 0.8951], ["O", 0.6861, 0.8527, 0.965], ["Ge", 0.8805, 0.1836, 0.6996], ["Ge", 0.6954, 0.5378, 0.8201], ["O", 0.6635, 0.1068, 0.9276], ["O", 0.811, 0.0355, 0.6748], ["O", 0.858, 0.2102, 0.9653], ["O", 0.3304, 0.5595, 0.7147], ["O", 0.1227, 0.1467, 0.9133], ["O", 0.7124, 0.4272, 0.7314], ["O", 0.5776, 0.4444, 0.6792], ["O", 0.0983, 0.1531, 0.6621], ["Ge", 0.8287, 0.8614, 0.8451], ["O", 0.1413, 0.8309, 0.6269], ["O", 0.2983, 0.4822, 0.9155], ["O", 0.9752, 0.3412, 0.6773], ["O", 0.6047, 0.0254, 0.7781], ["O", 0.3717, 0.1586, 0.9648], ["O", 0.6601, 0.3477, 0.6249], ["Ge", 0.273, 0.2986, 0.6455], ["O", 0.1661, 0.6772, 0.9203], ["O", 0.4918, 0.8815, 0.6725], ["O", 0.2801, 0.4977, 0.813], ["O", 0.4242, 0.3457, 0.7669], ["O", 0.2089, 0.5842, 0.8656], ["O", 0.6785, 0.8648, 0.859], ["Al", 0.8864, 0.3478, 0.9401], ["Ge", 0.2457, 0.2176, 0.7526], ["Al", 0.1735, 0.5352, 0.9008], ["O", 0.0067, 0.1422, 0.7165], ["Al", 0.9392, 0.997, 0.7782], ["O", 0.3127, 0.9964, 0.6737], ["Ge", 0.1032, 0.0747, 0.6967], ["Al", 0.4899, 0.0389, 0.6637], ["O", 0.8141, 0.4873, 0.6716], ["Ge", 0.4582, 0.9853, 0.7542], ["Al", 0.5842, 0.3112, 0.7637]]}, "structure_after_r2scan": {"lattice_angstrom": [[9.228, 5.328, 0.0], [-9.228, 5.328, 0.0], [0.0, 0.0, 46.471]], "sites_fractional": [["Si", 0.0002, 0.499, 0.5908], ["Si", 0.1632, 0.8321, 0.5921], ["Si", 0.9933, 0.9938, 0.5878], ["Si", 0.1674, 0.3353, 0.5883], ["Si", 0.3386, 0.6694, 0.591], ["Si", 0.3314, 0.1682, 0.5899], ["Si", 0.5017, 0.4979, 0.5897], ["Si", 0.6649, 0.8365, 0.5897], ["Si", 0.5003, 0.0048, 0.5914], ["Si", 0.6661, 0.3337, 0.5898], ["Si", 0.8292, 0.664, 0.5911], ["Si", 0.8372, 0.1672, 0.589], ["C", 0.1677, 0.6666, 0.5779], ["C", 0.3294, 0.9991, 0.5774], ["C", 0.1625, 0.1639, 0.5759], ["C", 0.3355, 0.5009, 0.5762], ["C", 0.4988, 0.8363, 0.5761], ["C", 0.4985, 0.3308, 0.5753], ["C", 0.6652, 0.6676, 0.5765], ["C", 0.8302, 0.9988, 0.5747], ["C", 0.6686, 0.1678, 0.5768], ["C", 0.8336, 0.5001, 0.5765], ["C", 0.9969, 0.8284, 0.5765], ["C", 0.0007, 0.3348, 0.5756], ["Si", 0.1674, 0.6673, 0.5366], ["Si", 0.3328, 0.9998, 0.5364], ["Si", 0.1663, 0.1663, 0.5355], ["Si", 0.3346, 0.501, 0.5358], ["Si", 0.5001, 0.8344, 0.5359], ["Si", 0.5, 0.333, 0.5355], ["Si", 0.6668, 0.6672, 0.536], ["Si", 0.8326, 0.9999, 0.5351], ["Si", 0.6673, 0.1672, 0.5361], ["Si", 0.834, 0.5005, 0.5361], ["Si", 0.9996, 0.8319, 0.5359], ["Si", 0.0003, 0.3342, 0.5355], ["C", 0.1667, 0.5, 0.5221], ["C", 0.3333, 0.8333, 0.5221], ["C", 0.1667, 1.0, 0.5221], ["C", 0.3333, 0.3333, 0.5221], ["C", 0.5, 0.6667, 0.5221], ["C", 0.5, 0.1667, 0.5221], ["C", 0.6667, 0.5, 0.5221], ["C", 0.8333, 0.8333, 0.5221], ["C", 0.6667, 1.0, 0.5221], ["C", 0.8333, 0.3333, 0.5221], ["C", 0.0, 0.6667, 0.5221], ["C", 0.0, 0.1667, 0.5221], ["Si", 0.1667, 0.5, 0.4813], ["Si", 0.3333, 0.8333, 0.4813], ["Si", 0.1667, 1.0, 0.4813], ["Si", 0.3333, 0.3333, 0.4813], ["Si", 0.5, 0.6667, 0.4813], ["Si", 0.5, 0.1667, 0.4813], ["Si", 0.6667, 0.5, 0.4813], ["Si", 0.8333, 0.8333, 0.4813], ["Si", 0.6667, 1.0, 0.4813], ["Si", 0.8333, 0.3333, 0.4813], ["Si", 0.0, 0.6667, 0.4813], ["Si", 0.0, 0.1667, 0.4813], ["C", 0.1667, 0.6667, 0.4678], ["C", 0.3333, 0.0, 0.4678], ["C", 0.1667, 0.1667, 0.4678], ["C", 0.3333, 0.5, 0.4678], ["C", 0.5, 0.8333, 0.4678], ["C", 0.5, 0.3333, 0.4678], ["C", 0.6667, 0.6667, 0.4678], ["C", 0.8333, 0.0, 0.4678], ["C", 0.6667, 0.1667, 0.4678], ["C", 0.8333, 0.5, 0.4678], ["C", 0.0, 0.8333, 0.4678], ["C", 0.0, 0.3333, 0.4678], ["Si", 0.1667, 0.6667, 0.4271], ["Si", 0.3333, 0.0, 0.4271], ["Si", 0.1667, 0.1667, 0.4271], ["Si", 0.3333, 0.5, 0.4271], ["Si", 0.5, 0.8333, 0.4271], ["Si", 0.5, 0.3333, 0.4271], ["Si", 0.6667, 0.6667, 0.4271], ["Si", 0.8333, 0.0, 0.4271], ["Si", 0.6667, 0.1667, 0.4271], ["Si", 0.8333, 0.5, 0.4271], ["Si", 0.0, 0.8333, 0.4271], ["Si", 0.0, 0.3333, 0.4271], ["C", 1.0, 0.5, 0.4137], ["C", 0.1667, 0.8333, 0.4137], ["C", 0.0, 0.0, 0.4137], ["C", 0.1667, 0.3333, 0.4137], ["C", 0.3333, 0.6667, 0.4137], ["C", 0.3333, 0.1667, 0.4137], ["C", 0.5, 0.5, 0.4137], ["C", 0.6667, 0.8333, 0.4137], ["C", 0.5, 1.0, 0.4137], ["C", 0.6667, 0.3333, 0.4137], ["C", 0.8333, 0.6667, 0.4137], ["C", 0.8333, 0.1667, 0.4137], ["Si", 1.0, 0.5, 0.373], ["Si", 0.1667, 0.8333, 0.373], ["Si", 0.0, 0.0, 0.373], ["Si", 0.1667, 0.3333, 0.373], ["Si", 0.3333, 0.6667, 0.373], ["Si", 0.3333, 0.1667, 0.373], ["Si", 0.5, 0.5, 0.373], ["Si", 0.6667, 0.8333, 0.373], ["Si", 0.5, 1.0, 0.373], ["Si", 0.6667, 0.3333, 0.373], ["Si", 0.8333, 0.6667, 0.373], ["Si", 0.8333, 0.1667, 0.373], ["C", 0.1667, 0.6667, 0.3594], ["C", 0.3333, 0.0, 0.3594], ["C", 0.1667, 0.1667, 0.3594], ["C", 0.3333, 0.5, 0.3594], ["C", 0.5, 0.8333, 0.3594], ["C", 0.5, 0.3333, 0.3594], ["C", 0.6667, 0.6667, 0.3594], ["C", 0.8333, 0.0, 0.3594], ["C", 0.6667, 0.1667, 0.3594], ["C", 0.8333, 0.5, 0.3594], ["C", 0.0, 0.8333, 0.3594], ["C", 0.0, 0.3333, 0.3594], ["H", 0.1667, 0.6667, 0.3364], ["H", 0.3333, 0.0, 0.3364], ["H", 0.1667, 0.1667, 0.3364], ["H", 0.3333, 0.5, 0.3364], ["H", 0.5, 0.8333, 0.3364], ["H", 0.5, 0.3333, 0.3364], ["H", 0.6667, 0.6667, 0.3364], ["H", 0.8333, 0.0, 0.3364], ["H", 0.6667, 0.1667, 0.3364], ["H", 0.8333, 0.5, 0.3364], ["H", 0.0, 0.8333, 0.3364], ["H", 0.0, 0.3333, 0.3364], ["Si", 0.0022, 0.5013, 1.0], ["Si", 0.1683, 0.8305, 0.9996], ["Si", 0.0018, 0.0006, 0.9995], ["Si", 0.1689, 0.3305, 0.9989], ["Si", 0.3321, 0.6655, 0.0012], ["Si", 0.3404, 0.164, 0.9976], ["Si", 0.499, 0.5047, 0.9989], ["Si", 0.67, 0.8389, 0.0002], ["Si", 0.4971, 0.9925, 0.0023], ["Si", 0.6637, 0.3332, 0.9982], ["Si", 0.8376, 0.6701, 0.9985], ["Si", 0.8388, 0.1743, 0.999], ["C", 0.1652, 0.6649, 0.0146], ["C", 0.3313, 0.9957, 0.0143], ["C", 0.1706, 0.1639, 0.0126], ["C", 0.3313, 0.4981, 0.0138], ["C", 0.5003, 0.8292, 0.015], ["C", 0.5001, 0.3356, 0.0125], ["C", 0.6698, 0.669, 0.0125], ["C", 0.8356, 0.005, 0.0135], ["C", 0.665, 0.1663, 0.0127], ["C", 0.8315, 0.499, 0.0122], ["C", 0.0016, 0.8322, 0.0134], ["C", 0.0037, 0.3359, 0.0138], ["Si", 0.1665, 0.6666, 0.0544], ["Si", 0.3324, 0.9996, 0.0542], ["Si", 0.1682, 0.1666, 0.0533], ["Si", 0.333, 0.4997, 0.0539], ["Si", 0.5005, 0.8327, 0.0547], ["Si", 0.5003, 0.3341, 0.0533], ["Si", 0.6679, 0.6674, 0.0534], ["Si", 0.8344, 0.0018, 0.0538], ["Si", 0.667, 0.1673, 0.0536], ["Si", 0.8328, 0.5001, 0.0534], ["Si", 0.0009, 0.8335, 0.0538], ["Si", 0.0016, 0.3344, 0.0539], ["C", 0.1667, 0.5, 0.0676], ["C", 0.3333, 0.8333, 0.0676], ["C", 0.1667, 1.0, 0.0676], ["C", 0.3333, 0.3333, 0.0676], ["C", 0.5, 0.6667, 0.0676], ["C", 0.5, 0.1667, 0.0676], ["C", 0.6667, 0.5, 0.0676], ["C", 0.8333, 0.8333, 0.0676], ["C", 0.6667, 1.0, 0.0676], ["C", 0.8333, 0.3333, 0.0676], ["C", 0.0, 0.6667, 0.0676], ["C", 0.0, 0.1667, 0.0676], ["Si", 0.1667, 0.5, 0.1084], ["Si", 0.3333, 0.8333, 0.1084], ["Si", 0.1667, 1.0, 0.1084], ["Si", 0.3333, 0.3333, 0.1084], ["Si", 0.5, 0.6667, 0.1084], ["Si", 0.5, 0.1667, 0.1084], ["Si", 0.6667, 0.5, 0.1084], ["Si", 0.8333, 0.8333, 0.1084], ["Si", 0.6667, 1.0, 0.1084], ["Si", 0.8333, 0.3333, 0.1084], ["Si", 0.0, 0.6667, 0.1084], ["Si", 0.0, 0.1667, 0.1084], ["C", 0.1667, 0.6667, 0.1219], ["C", 0.3333, 0.0, 0.1219], ["C", 0.1667, 0.1667, 0.1219], ["C", 0.3333, 0.5, 0.1219], ["C", 0.5, 0.8333, 0.1219], ["C", 0.5, 0.3333, 0.1219], ["C", 0.6667, 0.6667, 0.1219], ["C", 0.8333, 0.0, 0.1219], ["C", 0.6667, 0.1667, 0.1219], ["C", 0.8333, 0.5, 0.1219], ["C", 0.0, 0.8333, 0.1219], ["C", 0.0, 0.3333, 0.1219], ["Si", 0.1667, 0.6667, 0.1626], ["Si", 0.3333, 0.0, 0.1626], ["Si", 0.1667, 0.1667, 0.1626], ["Si", 0.3333, 0.5, 0.1626], ["Si", 0.5, 0.8333, 0.1626], ["Si", 0.5, 0.3333, 0.1626], ["Si", 0.6667, 0.6667, 0.1626], ["Si", 0.8333, 0.0, 0.1626], ["Si", 0.6667, 0.1667, 0.1626], ["Si", 0.8333, 0.5, 0.1626], ["Si", 0.0, 0.8333, 0.1626], ["Si", 0.0, 0.3333, 0.1626], ["C", 1.0, 0.5, 0.176], ["C", 0.1667, 0.8333, 0.176], ["C", 0.0, 0.0, 0.176], ["C", 0.1667, 0.3333, 0.176], ["C", 0.3333, 0.6667, 0.176], ["C", 0.3333, 0.1667, 0.176], ["C", 0.5, 0.5, 0.176], ["C", 0.6667, 0.8333, 0.176], ["C", 0.5, 1.0, 0.176], ["C", 0.6667, 0.3333, 0.176], ["C", 0.8333, 0.6667, 0.176], ["C", 0.8333, 0.1667, 0.176], ["Si", 1.0, 0.5, 0.2167], ["Si", 0.1667, 0.8333, 0.2167], ["Si", 0.0, 0.0, 0.2167], ["Si", 0.1667, 0.3333, 0.2167], ["Si", 0.3333, 0.6667, 0.2167], ["Si", 0.3333, 0.1667, 0.2167], ["Si", 0.5, 0.5, 0.2167], ["Si", 0.6667, 0.8333, 0.2167], ["Si", 0.5, 1.0, 0.2167], ["Si", 0.6667, 0.3333, 0.2167], ["Si", 0.8333, 0.6667, 0.2167], ["Si", 0.8333, 0.1667, 0.2167], ["C", 0.1667, 0.6667, 0.2303], ["C", 0.3333, 0.0, 0.2303], ["C", 0.1667, 0.1667, 0.2303], ["C", 0.3333, 0.5, 0.2303], ["C", 0.5, 0.8333, 0.2303], ["C", 0.5, 0.3333, 0.2303], ["C", 0.6667, 0.6667, 0.2303], ["C", 0.8333, 0.0, 0.2303], ["C", 0.6667, 0.1667, 0.2303], ["C", 0.8333, 0.5, 0.2303], ["C", 0.0, 0.8333, 0.2303], ["C", 0.0, 0.3333, 0.2303], ["H", 0.1667, 0.6667, 0.2533], ["H", 0.3333, 0.0, 0.2533], ["H", 0.1667, 0.1667, 0.2533], ["H", 0.3333, 0.5, 0.2533], ["H", 0.5, 0.8333, 0.2533], ["H", 0.5, 0.3333, 0.2533], ["H", 0.6667, 0.6667, 0.2533], ["H", 0.8333, 0.0, 0.2533], ["H", 0.6667, 0.1667, 0.2533], ["H", 0.8333, 0.5, 0.2533], ["H", 0.0, 0.8333, 0.2533], ["H", 0.0, 0.3333, 0.2533], ["O", 0.8588, 0.1664, 0.6238], ["O", 0.2527, 0.5902, 0.7611], ["O", 0.5123, 0.613, 0.775], ["Ge", 0.1543, 0.8344, 0.6649], ["O", 0.7904, 0.8905, 0.9165], ["O", 0.0079, 0.8192, 0.9189], ["Ge", 0.5123, 0.7663, 0.6494], ["Al", 0.4971, 0.1097, 0.9438], ["O", 0.7647, 0.2788, 0.7735], ["Ge", 0.6687, 0.4902, 0.6439], ["Ge", 0.9112, 0.0633, 0.6444], ["O", 0.8585, 0.6842, 0.9625], ["Al", 0.4287, 0.0532, 0.8865], ["Al", 0.6751, 0.3506, 0.6944], ["O", 0.3222, 0.6657, 0.9666], ["O", 0.2147, 0.3256, 0.7635], ["O", 0.366, 0.9559, 0.9221], ["Al", 0.4738, 0.5729, 0.9306], ["Ge", 0.9833, 0.487, 0.6626], ["Ge", 0.7651, 0.1138, 0.7636], ["O", 0.3245, 0.1795, 0.625], ["O", 0.5058, 0.1806, 0.8545], ["O", 0.4898, 0.9367, 0.8752], ["Al", 0.886, 0.8488, 0.9416], ["O", 0.2548, 0.0162, 0.8771], ["Ge", 0.6822, 0.6437, 0.7582], ["O", 0.1655, 0.8044, 0.9645], ["O", 0.2829, 0.86, 0.7721], ["O", 0.6651, 0.8511, 0.6248], ["O", 0.0306, 0.354, 0.9163], ["O", 0.1394, 0.6283, 0.8136], ["Ge", 0.6537, 0.4054, 0.9251], ["O", 0.5027, 0.4141, 0.8212], ["Al", 0.8744, 0.4315, 0.7505], ["O", 0.6066, 0.5321, 0.9158], ["O", 0.8091, 0.6466, 0.6264], ["O", 0.5315, 0.2279, 0.9125], ["O", 0.1182, 0.6587, 0.6753], ["O", 0.6956, 0.076, 0.8323], ["O", 0.9911, 0.3741, 0.7335], ["O", 0.8634, 0.8705, 0.8101], ["O", 0.5001, 0.0181, 0.6252], ["O", 0.4806, 0.1058, 0.7434], ["O", 0.655, 0.3186, 0.962], ["O", 0.5479, 0.6551, 0.6693], ["Ge", 0.1624, 0.6779, 0.7777], ["Ge", 0.1697, 0.4271, 0.7401], ["Al", 0.0146, 0.6689, 0.9401], ["O", 0.0349, 0.8782, 0.685], ["O", 0.4834, 0.7571, 0.9242], ["O", 0.3592, 0.6737, 0.6256], ["Ge", 0.2718, 0.6027, 0.8315], ["O", 0.976, 0.9316, 0.8657], ["Al", 0.3948, 0.4392, 0.792], ["O", 0.1651, 0.3166, 0.9648], ["O", 0.8416, 0.4654, 0.9215], ["O", 0.7767, 0.6391, 0.8453], ["O", 0.8264, 0.8129, 0.754], ["O", 0.4914, 0.5168, 0.9649], ["O", 0.434, 0.769, 0.8247], ["O", 0.7667, 0.3911, 0.83], ["Al", 0.4719, 0.5113, 0.6928], ["Ge", 0.6588, 0.9219, 0.9306], ["O", 0.1725, 0.3384, 0.6233], ["O", 0.7487, 0.1197, 0.7256], ["Ge", 0.3289, 0.7946, 0.9406], ["O", 0.5222, 0.1866, 0.801], ["O", 0.262, 0.1387, 0.7178], ["O", 0.4791, 0.9658, 0.9678], ["O", 0.5092, 0.4833, 0.6247], ["Al", 0.1513, 0.2869, 0.9281], ["O", 0.9901, 0.9867, 0.9654], ["Ge", 0.6443, 0.2047, 0.8289], ["O", 0.3212, 0.3604, 0.6772], ["Ge", 0.3769, 0.193, 0.8275], ["O", 0.9998, 0.4875, 0.6254], ["O", 0.7119, 0.5214, 0.7809], ["O", 0.5805, 0.6026, 0.7256], ["Ge", 0.5682, 0.8993, 0.8471], ["O", 0.9937, 0.5072, 0.9646], ["O", 0.9621, 0.9653, 0.6222], ["Al", 0.4408, 0.6548, 0.7418], ["O", 0.9951, 0.6053, 0.7615], ["O", 0.9118, 0.1069, 0.775], ["O", 0.4647, 0.8187, 0.7315], ["O", 0.6197, 0.1863, 0.68], ["O", 0.1242, 0.0299, 0.7725], ["Ge", 0.0966, 0.9764, 0.8941], ["O", 0.6793, 0.8482, 0.9655], ["Ge", 0.886, 0.1734, 0.7005], ["Ge", 0.6961, 0.5036, 0.8201], ["O", 0.6559, 0.0811, 0.9266], ["O", 0.813, 0.0245, 0.6755], ["O", 0.8535, 0.2059, 0.965], ["O", 0.3216, 0.512, 0.7171], ["O", 0.1194, 0.1285, 0.9123], ["O", 0.7104, 0.3905, 0.7317], ["O", 0.5859, 0.4388, 0.6786], ["O", 0.0963, 0.1363, 0.6615], ["Ge", 0.8259, 0.8251, 0.8452], ["O", 0.1407, 0.8229, 0.6266], ["O", 0.2999, 0.4625, 0.9156], ["O", 0.9752, 0.3295, 0.6773], ["O", 0.6008, 0.9787, 0.7775], ["O", 0.3708, 0.1502, 0.9643], ["O", 0.662, 0.3424, 0.6247], ["Ge", 0.2665, 0.2805, 0.6452], ["O", 0.1671, 0.6616, 0.9206], ["O", 0.4891, 0.8755, 0.6722], ["O", 0.2824, 0.4626, 0.8155], ["O", 0.4261, 0.3046, 0.7674], ["O", 0.2137, 0.565, 0.8664], ["O", 0.6747, 0.8282, 0.8586], ["Al", 0.8995, 0.3478, 0.9405], ["Ge", 0.2476, 0.1782, 0.7539], ["Al", 0.1782, 0.5203, 0.9014], ["O", 0.0189, 0.1374, 0.716], ["Al", 0.9359, 0.9566, 0.7782], ["O", 0.3121, 0.9903, 0.6725], ["Ge", 0.1063, 0.0597, 0.6961], ["Al", 0.4901, 0.0333, 0.6631], ["O", 0.8214, 0.4803, 0.6715], ["Ge", 0.4521, 0.9392, 0.7542], ["Al", 0.5784, 0.2639, 0.7636]]}, "definitions": "The barrier for holes is the channel's valence edge less the insulator's, and that for electrons is the insulator's conduction edge less the channel's. By our own rule, the glass's valence edge passes over one filled level for every 20 anions, which in oxides usually puts it 0.2 to 0.7 eV under the highest, and with nitrogen can put it further. Its conduction edge passes over up to as many empty levels that are spread over fewer than ten atoms.", "run_times": ["r²SCAN and HSE06 on the channel's crystal (8 atoms): 8 s on 16 vCPUs (Intel Xeon).", "melt, quench and vibrations of the glass with PET-MAD, 6 runs (112 atoms): 2,410 to 2,509 s each on 4 vCPUs (AMD EPYC).", "r²SCAN relaxation of the glass in the DFT code, 6 runs (112 atoms): 117 to 485 s each on 16 vCPUs (AMD EPYC, Intel Xeon).", "levels of the glass in the DFT code, once with HSE06 and twice with dielectric-dependent PBE0, 6 runs (112 atoms): 287 to 1,444 s each on 16 vCPUs (AMD EPYC, Intel Xeon).", "melt and quench of the insulator on the channel with PET-MAD, 10 runs (292 atoms): 1,281 to 2,148 s each on 16 vCPUs (AMD EPYC, Intel Xeon).", "r²SCAN relaxation of the stack in the DFT code, 10 runs (388 atoms): 254 to 782 s each on 16 vCPUs (Intel Xeon)."]}